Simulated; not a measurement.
{"formula": "SrSn5Cl12", "space_group": "C2/m", "property": "orbital make-up of the electronic states", "method": {"name": "r²SCAN+rVV10, with Löwdin's projections of the states", "program": "our DFT code", "known_error": "In our tests on 61 crystals, our DFT code and VASP agreed within 0.05 eV on a centre and 1 point on a share nine times in ten, but another choice of orbitals often changes a share by 10 to 60% of itself, and typically moves a centre by 0.1 eV, or by 0.3 for an early metal's d and 0.7 for a metal's p."}, "notes": ["Our DFT code projects the states on free atoms' orbitals, made orthogonal by Löwdin's method, and our own script averages over energy, so counts and shares are approximate.", "A shell's centre is the mean energy of the middle 80% of its filled states, over all its element's atoms, and its marks are the means around their 10% and 90% points. Its count includes its share of the bonds, so a formally empty shell has one too.", "Energies are from the valence-band top, and states are counted down to −17 eV. A shell may have gaps between its marks, so its centre is a mean and needn't be a level. Weight in a distant band can pull a mark far out, and the centre too.", "The shares of the highest filled and the lowest empty state are means over any states that are degenerate with them. Those within 0.3 eV can differ, since a flatter band nearby can outweigh that state.", "The rest of the states lies in shells that aren't named, such as most elements' outer s, or in no orbital, as between the atoms. Most metals' empty p shells aren't projected on, so their neighbours' counts and shares take in part of that weight.", "The empty d shell of Sr is projected on for the shares, and not for the counts.", "The d shell of Sr is wide enough to take in part of the neighbours' states, so its weight in the filled states can be too high.", "These states are calculated without spin–orbit coupling, which would split Sn 5p.", "The remaining notes are on the crystal's structure and ground state.", "The gap of a halide in r²SCAN+rVV10 is typically 25 to 35% too narrow, by our tests."], "structure": {"cell": {"a": 7.488, "b": 12.969, "c": 11.174, "beta": 102.92}, "sites": [["Sr", "2a", 0, 0, 0], ["Sn", "2d", 0, 0.5, 0.5], ["Sn", "4g", 0, 0.3333, 0], ["Sn", "4h", 0, 0.1671, 0.5], ["Cl", "4i", 0.1242, 0, 0.3684], ["Cl", "4i", 0.2937, 0, 0.8702], ["Cl", "8j", 0.1229, 0.3326, 0.3707], ["Cl", "8j", 0.2116, 0.1686, 0.1294]], "relaxed_in": "r²SCAN+rVV10", "starting_structure": "a calculated one from the Alexandria database"}, "values": {"filled_shells": {"Sn 5s": {"electrons_per_atom": 2.0, "centre_eV": -4.7, "lower_mark_eV": -7.2, "upper_mark_eV": -0.4}, "Sn 5p": {"electrons_per_atom": 1.3, "centre_eV": null, "lower_mark_eV": null, "upper_mark_eV": -2.8}, "Cl 3p": {"electrons_per_atom": 5.5, "centre_eV": -2.75, "lower_mark_eV": -4.4, "upper_mark_eV": -1.2}}, "shares_within_0.3_eV_of_the_valence_band_top_percent": {"Cl 3p": 64, "Sn 5s": 33, "Sr 4d": 2, "the rest": 1}, "shares_within_0.3_eV_of_the_conduction_band_bottom_percent": {"Sn 5p": 85, "Cl 3p": 3, "the rest": 11}, "shares_of_the_highest_filled_state_percent": {"Cl 3p": 66, "Sn 5s": 33, "the rest": 1}, "shares_of_the_lowest_empty_state_percent": {"Sn 5p": 86, "Cl 3p": 1, "the rest": 12}}, "ground_state": {"method": "r²SCAN+rVV10", "program": "our DFT code", "energy_above_hull_meV_per_atom": 98, "magnetic_order": "none"}, "notes_on_the_results": {"notes": ["Part of Sn 5p lies far down, among the s bands, which pull its lower mark down to −15.0 eV, and can pull its centre too, which comes out at −5.10 eV, so neither is given as a value."]}, "run_times": {"this_property": ["Our DFT code, r²SCAN+rVV10 single point with density of states, 2 runs (18 atoms, 48 k-points, 405-point k-mesh for the density of states): 24 to 33 s each on 16 vCPUs (AMD EPYC).", "Of these, the runs added for the analysis of the shells (methods run: r²SCAN+rVV10) used 8.8 vCPU-minutes.", "Of these, the runs added for the analysis of the band edges (methods run: r²SCAN+rVV10) used 6.4 vCPU-minutes.", "A calculation may also rest on runs that weren't added for it."]}}